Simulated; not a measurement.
{"formula": "YRhSn", "space_group": "P-62m", "property": "optical response and colour of a metal", "method": {"name": "r²SCAN", "program": "dft", "known_error": "In our tests on 21 metals, its reflectance near 633 nm missed the measured one by 4 percentage points in the median, but by 19 to 28 in copper, TiN and AuAl₂, and in an earlier test by 38 in VN."}, "notes": ["The spectrum is that of independent particles, without local fields or spin–orbit coupling. The free electrons' damping isn't calculated, but taken as 0.1 eV. The transitions between bands are smeared by 0.1 eV, and their lifetimes, which would smooth peaks and dips, are left out.", "A reflectance is a flat surface's at normal incidence, and the colour is that of its mirror reflection in daylight. They and ε are means over polarisations. The film is free-standing and has that mean ε, and the sunlight is AM1.5G. The sphere is far smaller than the wavelength, and a value for a range is a mean over photon energy. The dip is the lowest clear local minimum from 390 to 750 nm, and its place is only rough.", "The lowest plasmon is taken as the first energy at which ε₁ rises through zero with an ε₂ under 2, or under 5 if that zero is sharp. The strongest peak of energy loss can lie far higher. Over 8 eV ε₁ often grazes zero, so the plasmon can be many eV wide, and another zero could have counted. Its energy hasn't been tested against measurement."], "structure": {"cell": {"a": 7.555, "c": 3.813}, "sites": [["Y", "3f", 0.4054, 0, 0], ["Rh", "1a", 0, 0, 0], ["Rh", "2d", "1/3", "2/3", 0.5], ["Sn", "3g", 0.7382, 0, 0.5]], "relaxed_in": "r²SCAN", "starting_structure": "a calculated one from the Materials Project"}, "values": {"unscreened_plasma_energy_of_free_electrons_eV": 3.37, "least_unscreened_plasma_energy_over_polarisations_eV": 2.81, "polarisation_of_plasmon_and_onset": "along c", "lowest_plasmon_eV": 14.49, "interband_onset_eV": null, "reflectance_percent": {"450 nm": 48, "550 nm": 48, "633 nm": 46, "650 nm": 45}, "permittivity_at_633_nm": {"ε1": 9.8, "ε2": 16}, "dip_in_reflectance": {"wavelength_nm": 720, "reflectance_percent": 44}, "interband_ε2": {"0.5 eV": 30, "0.75 eV": 20, "1 eV": 18, "1.25 eV": 17, "1.5 eV": 19, "2 eV": 17, "3 eV": 15, "5 eV": 9.2}, "colour_CIELAB": {"L*": 75, "a*": -2, "b*": 0, "C*": 2}, "sunlight_absorbed_by_an_opaque_piece_percent": 50, "daylight_through_a_10_nm_film_percent": 24, "width_of_hyperbolic_range_eV": 0.0, "absorption_of_a_small_sphere_in_water_um2_per_um3": {"400 to 700 nm": 12, "700 to 1350 nm": 5.9}, "mean_interband_ε2_from_800_to_2500_nm": 20}, "ground_state": {"method": "r²SCAN", "program": "dft", "energy_above_hull_meV_per_atom": 0, "magnetic_order": "none"}, "notes_on_the_results": {"notes": ["The free electrons' plasma energy is 3.37 eV (2.8 across c and 4.3 along c). The plasmon is given for light polarised along c, where the crystal conducts best. That polarisation's ε₁ first rises through zero at 0.66 eV, but with an ε₂ of 27 that is too damped to count as a plasmon. The lowest zero that is sharp, or has little loss, is the plasmon at 14.49 eV.", "Up to 8 eV, the mean ε₂ of the transitions between bands has a local peak of 20 at 2.4 eV. For light polarised along c, the ε₂ of the transitions between bands is already over 1 at 0.3 eV, the lowest energy that is looked at, so no onset is given. A clear window, in which it stays under 1 just above the plasmon, is looked for only where the plasmon lies under 5 eV.", "At 633 nm, depending on the polarisation, it reflects 44% across c and 50% along c, a contrast of 6 points.", "The absorption of a small sphere of it in water has no strong, clear peak between 0.5 and 5 eV, but rises to 57 μm² per μm³ by 5 eV. The sphere's plasmon needs ε₁ near −3.5 and a small ε₂.", "From 0.88 eV to 1.32 eV, ε₁ is negative for one polarisation and positive for another, and that is the widest of several such stretches. But to count as hyperbolic it has to be larger in size than ε₂ in both, and no such range is 0.05 eV wide. Within that stretch it comes nearest at 1.08 eV, where ε is 8.6 + 13i across c and −6.3 + 29i along c."]}, "run_times": {"this_property": ["r²SCAN single point with independent-particle optics (9 atoms, 432 k-points, 84 empty bands): 30 min on 4 vCPUs (AMD EPYC)."]}}